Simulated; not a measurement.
{"formula": "HgCdTe2", "space_group": "R3m", "property": "surface energy and band edges", "of": {"face": "(1 1 -2 0)", "termination": "HgCdTe2, with HgCdTe2 at 2.31 Å beneath it as cut"}, "method": {"name": "r²SCAN+rVV10 on a slab, with HSE06 for the band edges that are marked so", "program": "dft", "known_error": "In our tests on ten faces, ionisation energies were on average 0.4 eV off in HSE06 and 0.8 in r²SCAN, and up to 1.1 and 1.7 too low (MgO), and seven faces' affinities 0.3 and 0.4 eV off on average, and up to 0.9 and 1.2; the surface energy is untested."}, "notes": ["The cut breaks 3.3 Cd–Te (2.82 Å) and 3.3 Hg–Te (2.83 Å) bonds per nm², for the two new faces together.", "The slab is bare and stoichiometric. A learned potential (PET-OMat) chose its cut and starting positions, from which r²SCAN+rVV10 relaxed it, with its middle held. A reconstruction may have been missed.", "The remaining notes are on the crystal's structure and ground state.", "With spin–orbit coupling a gap in r²SCAN+rVV10 is usually too narrow, so it needn't be nearer the real one than the gap without."], "caution": "Some of these results are doubtful; see the notes after them.", "structure": {"cell": {"a": 4.615, "c": 22.558}, "sites": [["Hg", "3a", 0, 0, 0], ["Cd", "3a", 0, 0, 0.4997], ["Te", "3a", 0, 0, 0.1255], ["Te", "3a", 0, 0, 0.6249]], "relaxed_in": "r²SCAN+rVV10", "starting_structure": "a calculated one from the Materials Project", "slab": {"atoms": 40, "thickness_A": 23.1, "surface_cell": {"a": 7.98, "b": 7.99, "gamma": 109.5}}}, "values": {"surface_energy_J_per_m2": 0.31, "ionisation_energy_eV": 5.21, "electron_affinity_eV": 5.03, "ionisation_energy_hse06_eV": 5.43, "electron_affinity_hse06_eV": 4.84, "gap_at_face_eV": 0.17, "tensile_surface_stress_averaged_over_directions_N_per_m": 0.4, "outer_atoms_move_out_from_slab_middle_A": {"Cd": -0.62, "Te": 0.24, "Hg": -0.63}}, "ground_state": {"method": "r²SCAN+rVV10", "program": "dft", "energy_above_hull_meV_per_atom": 4, "magnetic_order": "none"}, "notes_on_the_results": {"notes": ["The values leave out spin–orbit coupling, which takes the crystal's gap from 0.17 to 0.00 eV, and can move both band edges. If it inverts the bands, the real face may have states that cross the gap.", "The remaining notes are on the crystal's structure and ground state.", "In r²SCAN+rVV10, a gap as narrow as this crystal's is often half the real one, or less."]}, "run_times": {"this_property": ["The learned potential PET-OMat, first guess at the structure, which DFT may not use (4 atoms): 8 s on 4 vCPUs (AMD EPYC).", "The learned potential PET-OMat, screening and relaxations of candidate slabs, 3 runs (at most 128 atoms): from 27 s (1 face) to 3.0 min (12 faces) on 16 vCPUs (AMD EPYC), summing to 4.2 min.", "r²SCAN+rVV10 relaxation in a fixed cell, 8 runs (cell with vacuum): from 41 s (28 atoms, 9 k-points, 5 steps) to 3.1 min (56 atoms, 9 k-points, 7 steps) on 16 vCPUs (AMD EPYC), summing to 12 min.", "r²SCAN+rVV10 single point, 18 runs: from 14 s (8 atoms, 176 k-points) to 4.1 min (56 atoms, 36 k-points, cell with vacuum) on 16 vCPUs (AMD EPYC), summing to 21 min.", "r²SCAN+rVV10 single point, 2 runs (4 atoms): 19 s (240 k-points) and 24 s (315 k-points) on 4 vCPUs (AMD EPYC).", "r²SCAN+rVV10 single point with band energies, 4 runs (cell with vacuum): from 2.1 min (40 atoms, 16 k-points, bands at 20 k-points) to 4.3 min (56 atoms, 16 k-points, bands at 14 k-points) on 16 vCPUs (AMD EPYC), summing to 11 min.", "r²SCAN+rVV10 single point with band energies, 2 runs (4 atoms, bands at 1 k-point): 5 s (108 k-points) and 7 s (196 k-points) on 4 vCPUs (AMD EPYC).", "HSE06 single point (4 atoms, 108 k-points): 10 s on 16 vCPUs (AMD EPYC).", "HSE06 single point with band energies (4 atoms, 108 k-points, bands at 3 k-points): 26 s on 16 vCPUs (Intel Xeon).", "HSE06 single point, 3 runs (28 atoms, cell with vacuum): from 22 min (9 k-points) to 34 min (8 k-points) on 16 vCPUs (AMD EPYC), summing to 86 min.", "HSE06 single point (40 atoms, 4 k-points, cell with vacuum): 29 min on 32 vCPUs (AMD EPYC).", "Together these used 51 vCPU-hours.", "These runs were for 4 cuts of its faces together."]}}